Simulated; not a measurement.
{"formula": "Ba4SeCl6", "space_group": "Imm2", "property": "refractive index and optical absorption", "method": {"name": "r²SCAN+rVV10 by independent particles, moved to HSE06's gap, without excitons, local fields, phonons or spin–orbit coupling", "program": "dft", "known_error": "In our tests on 54 crystals with direct gaps over 1.2 eV, it missed the refractive index measured below the gap by 3% on average, while Abbe numbers were about a quarter too high, and absorption near the edge was often only half the measured."}, "notes": ["The onsets share the error of HSE06's gap. In our tests on 150 semiconductors to which it gave 1 to 4 eV, HSE06 missed the measured gap by 0.3 eV on average, and was up to about 1 eV too narrow in ionic ones.", "Coordinates of k are in the reciprocal axes of the conventional cell.", "The remaining notes are on the crystal's structure and ground state.", "The gap of a halide in r²SCAN+rVV10 is typically 25 to 35% too narrow, by our tests."], "values": {"refractive_index_at_long_wavelengths": 1.87, "electronic_permittivity": 3.51, "refractive_index_at_589_nm": 1.92, "refractive_index_at_589_nm_by_polarisation": {"along a": 1.9, "along b": 1.92, "along c": 1.93}, "birefringence_at_long_wavelengths": 0.03, "birefringence_at_589_nm": 0.034, "abbe_number": 28, "onset_of_direct_absorption_at_1_per_μm_eV": 3.81, "onset_above_band_gap_eV": 0.15, "onset_of_direct_absorption_at_10_per_μm_eV": 5.16, "direct_absorption_at_589_nm_per_μm": 0, "efficiency_of_an_ideal_solar_cell_0.5_μm_thick_by_direct_absorption_percent": 0.3}, "structure": {"cell": {"a": 4.662, "b": 14.936, "c": 9.596}, "sites": [["Ba", "2a", 0, 0, 0], ["Ba", "2b", 0, 0.5, 0.0497], ["Ba", "4d", 0, 0.2224, 0.2756], ["Se", "2a", 0, 0, 0.3262], ["Cl", "4d", 0, 0.1194, 0.7314], ["Cl", "4d", 0, 0.3026, 0.974], ["Cl", "4d", 0, 0.3636, 0.553]], "relaxed_in": "r²SCAN+rVV10", "starting_structure": "a calculated one from the Open Quantum Materials Database"}, "ground_state": {"method": "r²SCAN+rVV10", "program": "dft", "energy_above_hull_meV_per_atom": 53, "magnetic_order": "none"}, "notes_on_the_results": {"notes": ["Every transition is moved up by 0.70 eV, which makes the least direct gap 3.66 eV, as in HSE06. That is also its band gap, to within 0.02 eV.", "The transition across r²SCAN+rVV10's least direct gap, at the zone-boundary point k = (0, 1, 0), is weak: its Kane energy 2|p|²/m is 0.14 eV, as a mean over polarisations (0.41 along a, 0.00 along b and 0.00 along c). The first transition at that point whose mean Kane energy is 1 eV or more lies 2.30 eV higher.", "Some polarisation reaches 1 per μm at 3.72 eV, and at 4.26 eV all of them do, a spread of 0.54 eV. By axis, it is first reached at 3.72 eV along a, 4.26 eV along b and 4.16 eV along c. In between, the strongest absorption falls back to 1.4 per μm, at 4.22 eV.", "Up to 11 eV, the mean ε₂, smoothed by 0.1 eV, has peaks of 0.46 at 4.6 eV, 2.8 at 6.4 eV and 5.3 at 9.0 eV."]}, "run_times": {"this_property": ["HSE06 single point with band energies (11 atoms, 45 k-points, bands at 5 k-points): 26 s on 16 vCPUs (AMD EPYC).", "r²SCAN+rVV10 single point with independent-particle optics (11 atoms, 48 k-points, 12-point k-mesh for the optics, 128 bands, k·p interpolation between the k-points): 74 s on 4 vCPUs (Intel Xeon).", "r²SCAN+rVV10 single point with independent-particle optics (11 atoms, 48 k-points, 1 k-point for the optics, 45 empty bands): 65 s on 4 vCPUs (Intel Xeon).", "Together these used 16 vCPU-minutes."]}}